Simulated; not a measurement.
{"formula": "Ta2CoRhSn2", "space_group": "Pm", "property": "electric field gradients and quadrupole couplings", "method": {"name": "r²SCAN", "program": "dft", "known_error": "In our tests on 74 crystals, 83 quadrupole couplings of various elements lay typically 10% from the measured ones, and within 25% four times in five, though small ones can be far off."}, "notes": ["The gradients are for atoms at rest. Vzz is the tensor's principal value of largest size. A coupling is the size of eQVzz/h, for the isotope's tabulated quadrupole moment Q (Stone, IAEA, INDC(NDS)-0833, 2021). A site's number counts its element's sites in the structure's order.", "Spin–orbit coupling is left out, which can move the gradients at and beside Ta and Sn. In our tests it moved some heavy elements' by next to nothing, and Bi's in Bi₂Se₃ by over half.", "The remaining notes are on the crystal's structure and ground state.", "r²SCAN puts the magnetic metals Cr, Fe and Co too low in energy beside many of their compounds, so one that has been made can seem unstable, most of all where that element is among its competing phases.", "In an intermetallic compound, boride, carbide or silicide of a transition metal, the gap in r²SCAN can be too wide as well as too narrow."], "caution": "Some of these results are doubtful; see the notes after them.", "values": {"sites": {"Ta1": {"Vzz_1e21_V_per_m2": 0.91, "asymmetry": 0.17, "isotope": "181Ta", "quadrupole_coupling_size_MHz": 69.9, "highest_NQR_line_MHz": 14.9}, "Ta2": {"Vzz_1e21_V_per_m2": 1.56, "asymmetry": 0.54, "isotope": "181Ta", "quadrupole_coupling_size_MHz": 120, "highest_NQR_line_MHz": 24.9}, "Ta3": {"Vzz_1e21_V_per_m2": -1.72, "asymmetry": 0.52, "isotope": "181Ta", "quadrupole_coupling_size_MHz": 132, "highest_NQR_line_MHz": 27.4}, "Ta4": {"Vzz_1e21_V_per_m2": 0.94, "asymmetry": 0.69, "isotope": "181Ta", "quadrupole_coupling_size_MHz": 72.1, "highest_NQR_line_MHz": 14.7}, "Ta5": {"Vzz_1e21_V_per_m2": -1.23, "asymmetry": 0.2, "isotope": "181Ta", "quadrupole_coupling_size_MHz": 94.6, "highest_NQR_line_MHz": 20.2}, "Ta6": {"Vzz_1e21_V_per_m2": -1.51, "asymmetry": 0.27, "isotope": "181Ta", "quadrupole_coupling_size_MHz": 115, "highest_NQR_line_MHz": 24.6}, "Ta7": {"Vzz_1e21_V_per_m2": 0.8, "asymmetry": 0.36, "isotope": "181Ta", "quadrupole_coupling_size_MHz": 61.5, "highest_NQR_line_MHz": 13.0}, "Ta8": {"Vzz_1e21_V_per_m2": -0.84, "asymmetry": 0.15, "isotope": "181Ta", "quadrupole_coupling_size_MHz": 64.2, "highest_NQR_line_MHz": 13.7}, "Co1": {"Vzz_1e21_V_per_m2": 0.21, "asymmetry": 0.82, "Vzz_axis": "along b", "isotope": "59Co", "quadrupole_coupling_size_MHz": 2.17, "highest_NQR_line_MHz": 0.431}, "Co2": {"Vzz_1e21_V_per_m2": -0.28, "asymmetry": 0.51, "Vzz_axis": "along a", "isotope": "59Co", "quadrupole_coupling_size_MHz": 2.85, "highest_NQR_line_MHz": 0.594}, "Co3": {"Vzz_1e21_V_per_m2": -1.01, "asymmetry": 0.1, "Vzz_axis": "along its bonds to Sn and Ta", "isotope": "59Co", "quadrupole_coupling_size_MHz": 10.2, "highest_NQR_line_MHz": 2.19}, "Co4": {"Vzz_1e21_V_per_m2": -0.81, "asymmetry": 0.02, "Vzz_axis": "along its bonds to Sn and Ta", "isotope": "59Co", "quadrupole_coupling_size_MHz": 8.19, "highest_NQR_line_MHz": 1.76}, "Rh1": {"Vzz_1e21_V_per_m2": 0.52, "asymmetry": 0.14}, "Rh2": {"Vzz_1e21_V_per_m2": 0.69, "asymmetry": 0.1}, "Rh3": {"Vzz_1e21_V_per_m2": -0.196, "asymmetry": 0.34}, "Rh4": {"Vzz_1e21_V_per_m2": 0.34, "asymmetry": 0.1}, "Sn1": {"Vzz_1e21_V_per_m2": -0.87, "asymmetry": 0.3}, "Sn2": {"Vzz_1e21_V_per_m2": 1.42, "asymmetry": 0.18}, "Sn3": {"Vzz_1e21_V_per_m2": -1.17, "asymmetry": 0.78}, "Sn4": {"Vzz_1e21_V_per_m2": 0.73, "asymmetry": 0.82}, "Sn5": {"Vzz_1e21_V_per_m2": -0.93, "asymmetry": 0.02}, "Sn6": {"Vzz_1e21_V_per_m2": -0.36, "asymmetry": 0.04}, "Sn7": {"Vzz_1e21_V_per_m2": -1.42, "asymmetry": 0.35}, "Sn8": {"Vzz_1e21_V_per_m2": -1.13, "asymmetry": 0.01}}}, "structure": {"cell": {"a": 7.407, "b": 4.268, "c": 14.169, "beta": 99.88}, "sites": [["Ta", "1a", 0, 0, 0], ["Ta", "1a", 0.2425, 0, 0.7491], ["Ta", "1a", 0.4902, 0, 0.4899], ["Ta", "1a", 0.7513, 0, 0.2491], ["Ta", "1b", 0.2383, 0.5, 0.2479], ["Ta", "1b", 0.4856, 0.5, 0.9959], ["Ta", "1b", 0.7419, 0.5, 0.7458], ["Ta", "1b", 0.9914, 0.5, 0.4894], ["Co", "1a", 0.0569, 0, 0.186], ["Co", "1a", 0.3029, 0, 0.9352], ["Co", "1a", 0.8063, 0, 0.4297], ["Co", "1b", 0.3028, 0.5, 0.4293], ["Rh", "1a", 0.5539, 0, 0.6821], ["Rh", "1b", 0.0544, 0.5, 0.683], ["Rh", "1b", 0.5564, 0.5, 0.1849], ["Rh", "1b", 0.8062, 0.5, 0.9353], ["Sn", "1a", 0.1195, 0, 0.3706], ["Sn", "1a", 0.3615, 0, 0.121], ["Sn", "1a", 0.6101, 0, 0.8736], ["Sn", "1a", 0.8652, 0, 0.6127], ["Sn", "1b", 0.1241, 0.5, 0.874], ["Sn", "1b", 0.3636, 0.5, 0.6129], ["Sn", "1b", 0.6185, 0.5, 0.3742], ["Sn", "1b", 0.8763, 0.5, 0.125]], "relaxed_in": "r²SCAN", "starting_structure": "a calculated one from the Open Quantum Materials Database"}, "ground_state": {"method": "r²SCAN", "program": "dft", "energy_above_hull_meV_per_atom": 14, "magnetic_order": "none"}, "notes_on_the_results": {"notes": ["By Löwdin's projections, Co2's d orbitals hold 7.97 electrons, and dxy + dx²−y² − (dxz + dyz)/2 − dz² is −0.01, with z along the axis of Vzz; Co3's d orbitals hold 7.97 electrons, and dxy + dx²−y² − (dxz + dyz)/2 − dz² is −0.02, with z along the axis of Vzz; Co4's d orbitals hold 7.97 electrons, and dxy + dx²−y² − (dxz + dyz)/2 − dz² is −0.02, with z along the axis of Vzz. These counts move charge from anions to cations, so they compare only between sites with like neighbours, and to about 0.03 electron. A positive imbalance makes Vzz more positive, but uneven p orbitals, which aren't counted, often outweigh it.", "Where the asymmetry is near 1, Vzz's sign and axis say little."]}, "run_times": {"this_property": ["r²SCAN single point with electric field gradients (24 atoms, 100 k-points): 54 s on 16 vCPUs (AMD EPYC).", "r²SCAN single point (24 atoms, 100 k-points): 60 s on 16 vCPUs (AMD EPYC).", "Together these used 30 vCPU-minutes."]}}